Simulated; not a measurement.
{"formula": "K2Te2", "space_group": "P6_3/mmc", "property": "dielectric response", "method": {"name": "r²SCAN perturbation theory for the field, and r²SCAN+rVV10 finite displacements for the vibrations, at 0 K", "program": "dft", "known_error": "In our tests against measurements, in r²SCAN, electronic permittivities of main-group and closed-shell compounds were typically 4% too high (65 crystals), and static ones under 20 were 4% off (85, mostly measured at room temperature)."}, "notes": ["In our tests on crystals that have gaps under 1.5 eV and no Pb or Bi, the electronic permittivity was up to 40% off.", "The indices and the reflectance, at normal incidence, hold well below the gap and above the vibrations, and the polarisability is by Clausius and Mossotti's relation. A single permittivity is a mean over directions, and the single index and the reflectance follow from the mean electronic permittivity. The principal indices are listed lowest first, and the birefringence is their spread.", "Tensors have x along a and y in the plane of a and b, and a Born tensor is that of the atom at its site's listed position, with a row for each direction of the field. An element's sites are numbered in the structure's order.", "The listed frequencies are harmonic, at Γ and transverse, with each degenerate set given once. Stability away from Γ wasn't calculated.", "The values leave out spin–orbit coupling.", "The remaining notes are on the crystal's structure and ground state.", "A real form can lie above another if it is made at high pressure or temperature. DFT can also misrank two forms, as r²SCAN puts rutile above anatase, and hcp Co above bcc.", "Without spin–orbit coupling, a narrow gap in r²SCAN+rVV10 of a compound of Sb, Te, Hg or Tl can be too wide as well as too narrow.", "With spin–orbit coupling a gap in r²SCAN+rVV10 is usually too narrow, so it needn't be nearer the real one than the gap without."], "caution": "Some of these results are doubtful; see the notes after them.", "values": {"static_permittivity": 6.77, "electronic_permittivity": 4.64, "ionic_permittivity": 2.13, "refractive_index": 2.15, "principal_refractive_indices": [1.964, 1.964, 2.493], "birefringence": 0.529, "reflectance_below_the_gap": 0.134, "electronic_polarisability_Å3_per_formula_unit": 21.3, "static_permittivity_tensor": [[5.43, 0, 0], [0, 5.43, 0], [0, 0, 9.47]], "electronic_permittivity_tensor": [[3.86, 0, 0], [0, 3.86, 0], [0, 0, 6.22]], "born_charges_e": [{"site": "K1", "mean": 1.14, "tensor": [[1.15, 0, 0], [0, 1.15, 0], [0, 0, 1.1]]}, {"site": "K2", "mean": 1.0, "tensor": [[1.01, 0, 0], [0, 1.01, 0], [0, 0, 0.98]]}, {"site": "Te", "mean": -1.07, "tensor": [[-1.08, 0, 0], [0, -1.08, 0], [0, 0, -1.04]]}], "infrared_active_frequencies_cm-1": [82, 107, 113, 132], "permittivity_that_each_adds": [1.08, 0.0, 0.51, 0.54], "other_optical_frequencies_cm-1": [35, 45, 45, 60, 100, 104, 116, 132, 173, 175], "highest_polar_longitudinal_frequency_cm-1": 149}, "structure": {"cell": {"a": 5.557, "c": 12.147}, "sites": [["K", "2a", 0, 0, 0], ["K", "2c", "1/3", "2/3", 0.25], ["Te", "4f", "1/3", "2/3", 0.6342]], "relaxed_in": "r²SCAN+rVV10", "starting_structure": "a calculated one from the Materials Project"}, "ground_state": {"method": "r²SCAN+rVV10", "program": "dft", "energy_above_hull_meV_per_atom": 17, "magnetic_order": "none"}, "notes_on_the_results": {"notes": ["The least direct gap is only 0.94 eV in r²SCAN+rVV10, whose gaps are usually too narrow, so the electronic permittivity and the figures that grow with it may be too large. In our tests r²SCAN's ε∞ was 7% above measurement in GaAs, but 29% in Cu₂O, whose band edge has d states.", "Of the 2.13 that the ions add to the mean permittivity, 1.08 comes from the vibration at 82 cm⁻¹ (kinetic energy 77% K and 23% Te), 0.54 from that at 132 cm⁻¹ (85% K and 15% Te) and 0.51 from that at 113 cm⁻¹ (92% K). The polar vibrations' mean frequency, weighted by what each adds and taken over inverse squares, is 96 cm⁻¹.", "The lowest optical vibration's kinetic energy is 87% Te and 13% K, and the highest one's 100% Te.", "The structure's symmetry forbids piezoelectricity.", "The remaining notes are on the crystal's structure and ground state.", "The crystal lies 17 meV per atom above another structure of this formula, one built by analogy with a form of RbTe, in space group Pbam."]}, "run_times": {"this_property": ["r²SCAN+rVV10 finite-difference Γ-point phonons with their ground state (8 atoms, 108 k-points): 43 s on 16 vCPUs (Intel Xeon).", "r²SCAN DFPT permittivity and Born charges with their ground state (8 atoms, 108 k-points, further k-points of its own for the field's response): 17 s on 16 vCPUs (AMD EPYC).", "Together these used 16 vCPU-minutes."]}}